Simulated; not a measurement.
{"formula": "InGa3O6", "space_group": "Cm", "property": "point defect", "of": {"defect": "In on Ga's site", "site": ["Ga", "2a", 0.7876, 0, 0.2452]}, "method": {"name": "r²SCAN supercell at one k-point, searched from several starting structures in PBEsol, corrected for its size, and set against HSE06's band edges", "program": "VASP 6.6.1, with our DFT code for the band edges and the permittivity, and pydefect 0.10.1 for the correction", "known_error": "This sort of defect wasn't checked systematically, but donors' levels deeper than 0.1 eV were 0.4 eV from measured ones on average, and anion vacancies' 0.6 eV; formation energies were 0.5 eV off for Schottky and Frenkel pairs, nearly all in halides, and a like calculation of neutral oxygen vacancies was 0.8 eV off."}, "notes": ["An electron that might trap itself beside it wasn't sought. Only the nearest neighbours are listed, so longer bonds may be left out. HSE06 often makes so wide a gap too narrow, by a few tenths of an eV or, in the widest, by over 2 eV, so levels may lie further from one edge or both than is given, and one just inside the true gap may be missed. The edges' error also passes into the formation energies of charged states, and of those with a shallow or localised carrier.", "The remaining notes are on the crystal's structure and ground state.", "The gap of an oxide of Zn, Cd, In or tetravalent Sn in r²SCAN is often half the real one."], "caution": "Some of these results are doubtful; see the notes after them.", "structure": {"cell": {"a": 11.506, "b": 3.174, "c": 6.763, "beta": 109.02}, "sites": [["In", "2a", 0, 0, 0], ["Ga", "2a", 0.2506, 0, 0.656], ["Ga", "2a", 0.4943, 0, 0.5226], ["Ga", "2a", 0.7876, 0, 0.2452], ["O", "2a", 0.3602, 0, 0.9164], ["O", "2a", 0.3065, 0, 0.4133], ["O", "2a", 0.6669, 0, 0.5822], ["O", "2a", 0.6329, 0, 0.074], ["O", "2a", 0.9572, 0, 0.291], ["O", "2a", 0.9924, 0, 0.6826]], "relaxed_in": "r²SCAN", "starting_structure": "a calculated one from the Alexandria database"}, "values": {"host_band_gap_eV": 3.35, "stable_charges": [0], "transition_levels": [], "formation_energy_with_fermi_level_at_valence_band_top_eV": {"0": 0.01}, "formation_energy_with_fermi_level_in_mid_gap_eV": 0.01, "growth_for_these_energies": {"favours_the_defect": "most", "chemical_potentials_from_elements_at_0_K_eV": {"In": 0.0, "Ga": -0.58}, "in_equilibrium_with": ["the phases into which the crystal would decompose, in its place", "solid Ga₂O₃ from the Materials Project", "solid InGaO₃ from the Materials Project"]}}, "ground_state": {"method": "r²SCAN", "program": "our DFT code", "energy_above_hull_meV_per_atom": 96, "magnetic_order": "none"}, "notes_on_the_results": {"notes": ["The perfect crystal gains by a distortion that a defect or a carrier set off in another calculation, so it is probably unstable at 0 K, and these numbers are for the undistorted form.", "Charges from +2 to −2 were calculated, in a supercell of 90 atoms whose images lie 9.5 Å apart. There, at one mean-value k-point, away from Γ, VASP relaxed 19 defect structures with PBEsol, and then, with r²SCAN, the best at each charge that the defect held. A relaxation stops, often at its first step in the second functional, once it is predicted to gain under 4 meV more in the first or 8 meV in the second, and that gain is counted. One that runs out of steps may have up to 50 meV left. The size correction (after Kumagai and Oba) uses a static permittivity of 10.1 to 19.0 by axis. Of three sites it is on the one that is lowest at a charge of 0, by 0.02 and 0.05 eV in PBEsol. Its other charges were started only there, and on another site its levels may differ.", "Aligned by the mean electrostatic potential, HSE06's valence-band top lies 0.72 eV below r²SCAN's, and its conduction-band bottom 0.29 eV above r²SCAN's, whose gap is 2.33 eV with the supercell's settings. Unless it is said below, a deep level stays put while those edges move, so its depth changes by that edge's shift.", "At a charge of 0, it has 6 O at 1.97 to 2.37 Å, where Ga had 4 O at 1.78 to 1.92 Å, and lies 0.7 Å off the site. At a charge of +1 the defect has the localised hole. 82% of its orbital is on one O. The O's 2 bonds to Ga, of 1.93 Å, lengthen by 0.12 Å, and its bond to In, of 2.11 Å, lengthens by 0.13 Å.", "These energies put the crystal 96 meV per atom above its competing phases of other formulas, so it is taken as level with them, which narrows the chemical potentials' range or fixes them.", "The following capture's numbers are only for information, and aren't settled, since the energy of one of its two charges isn't. At a charge of +1 the defect can capture an electron from the conduction-band bottom, which frees 2.41 eV. The atoms then move, by 3.6 amu^½ Å in mass-weighted distance, and give 1.18 eV to phonons, so the emission peaks at 1.23 eV. Of that relaxation, 0.33 eV is the correction for the cell's size, mostly for the ions' polarisation beyond it. The motion and its forces are only those within the cell. By the forces that set off that motion, the phonons' mean energy is 49 meV, and so the Huang–Rhys factor is 24. That makes the band 0.56 eV wide at half its height in the cold, and 0.66 eV at 300 K. The two states' parabolas cross 0.32 eV up, which is the classical barrier to capture without light. Any error in HSE06's gap passes into these energies.", "A hole traps itself beside it by 0.94 eV, and in the perfect crystal by 0.82 eV, so the defect hardly binds it, and the energy and levels at a charge of +1 aren't counted.", "These numbers aren't settled, and are only for information. With the Fermi level at the valence-band top, the formation energy came out at 0.25 eV at a charge of +2 and −0.93 eV at +1. A localised carrier's energy is from an orbital of the distorted cell without it, and moves with its band edge from r²SCAN to HSE06. Counted from the valence-band top, the runs put the level (+1/0) at 0.94 eV.", "O₂ is taken as no richer than at 1000 K and 1 bar, and all else is at 0 K. No growth is in equilibrium with so unstable a crystal. Its own atoms' chemical potentials are on average 0.10 eV higher than those that are used, and one element's may be many times that, which would shift the formation energies, but not the levels.", "The remaining notes are on the crystal's structure and ground state.", "The crystal's relaxation moved far from the starting structure."]}, "run_times": {"this_property": ["Our DFT code, r²SCAN single point (10 atoms, 96 k-points): 8 s on 4 vCPUs (AMD EPYC).", "Our DFT code, HSE06 single point with band energies (10 atoms, 96 k-points, bands at 3 k-points): 15 min on 16 vCPUs (AMD EPYC).", "Our DFT code, r²SCAN single point with band energies (10 atoms, 225 k-points, bands at 4 k-points): 11 s on 4 vCPUs (AMD EPYC).", "Our DFT code, r²SCAN DFPT Γ-point phonons, permittivity and Born charges with their ground state (10 atoms, 135 k-points, further k-points of its own for the field's response): 41 s on 16 vCPUs (AMD EPYC).", "pydefect, finite-size charge corrections, 20 runs: 2 to 5 s each on 4 vCPUs, summing to 54 s.", "Its runs, timed or not, include those on the perfect crystal, and any on an element, but not those behind its hull of competing phases."]}}